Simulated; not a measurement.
{"formula": "Tl2La2PaS6", "space_group": "C2/m", "property": "effective masses", "method": {"name": "r²SCAN+rVV10 without spin–orbit coupling or phonons, as the bare bands' conductivity masses, averaged over each edge's carriers at 300 K", "program": "The DFT code and BoltzTraP2 26.3.1"}, "notes": ["A carrier's mass is the harmonic mean over directions.", "The distance to the next band is the least at one k-point, among the states within 0.1 eV of the edge.", "A density-of-states mass is that of one band with both spins which would hold as many carriers.", "The moments are held in their order, which a real crystal may have lost at 300 K. Another order, even of nearly the same energy, can halve or double a heavy mass.", "Values are capped at 50 mₑ. A heavier mass is only rough, and the interpolation's noise can make it far too light.", "In reality an actinide's 5f bands are much changed by spin–orbit coupling and by correlation, which are left out, so the figures for any edge that is made of them are only a rough guide.", "Coordinates of k are in the reciprocal axes of the conventional cell.", "The remaining notes are on the crystal's structure and ground state.", "Few compounds of Pa have been made, so a missing competing phase is likelier than usual.", "A partly filled 5f shell has several states in r²SCAN, and a calculation can end in one that is up to 0.1 eV per atom above the lowest, with another gap and another ranking of the magnetic orders.", "r²SCAN puts the filled 5f levels of protactinium too high and the empty ones too low, so the real gap may be much wider than r²SCAN's.", "With spin–orbit coupling a gap in r²SCAN+rVV10 is usually too narrow, so it needn't be nearer the real one than the gap without.", "r²SCAN+rVV10 can choose the wrong magnetic order, or give one to a crystal that really has none."], "caution": "Some of these results are doubtful; see the notes after them.", "structure": {"cell": {"a": 7.301, "b": 12.569, "c": 7.716, "beta": 108.47}, "sites": [["Tl", "4g", 0, 0.1686, 0], ["La", "4h", 0, 0.3343, 0.5], ["Pa", "2c", 0, 0, 0.5], ["S", "4i", 0.2444, 0, 0.2946], ["S", "8j", 0.2249, 0.1601, 0.7006]], "relaxed_in": "r²SCAN+rVV10", "starting_structure": "a calculated one from the Alexandria database"}, "values": {"electron_mass_mₑ": 3.3, "electron_masses_by_direction_mₑ": {"at 16° from [10−1]": 2.4, "along b": 2.8, "at 12° from [101]": 8.2}, "electron_density_of_states_mass_mₑ": 3.1, "effective_density_of_conduction_states_at_300_K_per_cm3": 1.4e+20, "conduction_bottom_at": "zone-boundary point k = (0, 1, 0.5)", "distance_to_the_next_conduction_band_of_its_spin_eV": 0.0, "distance_to_the_conduction_bottom_of_the_other_spin_eV": 0.09, "hole_mass_mₑ": 33, "hole_masses_by_direction_mₑ": {"along b": 23, "at 3° from a": 25, "at 3° from the normal to the ab plane": "over 50"}, "hole_density_of_states_mass_mₑ": 9.3, "effective_density_of_valence_states_at_300_K_per_cm3": 7.1e+20, "valence_top_at": "Γ", "distance_to_the_next_valence_band_of_its_spin_eV": 1.75, "distance_to_the_valence_top_of_the_other_spin_eV": 1.7}, "ground_state": {"method": "r²SCAN+rVV10", "program": "dft", "energy_above_hull_meV_per_atom": 86, "magnetic_order": "ferromagnetic", "kind_of_order_is_decided_in_this_method": false}, "notes_on_the_results": {"notes": ["Holes, whose edge lies at Γ: 23.1 mₑ along b, 25.2 at 3° from a and 140 at 3° from the normal to the ab plane, with a harmonic mean of 33.3. Their density-of-states mass, that of one band with both spins which would hold as many carriers as all their valleys do, is 9.32 mₑ. At the edge's own wavevector, the next band of its spin lies 2.59 eV lower. Among the states within 0.1 eV of the edge, that vertical distance falls to about 1.75 eV. The other spin's edge lies about 1.70 eV lower.", "HSE06 puts the conduction bottom at zone-boundary point k = (0, 1, 0), so the electrons' masses may differ from these.", "HSE06 puts the valence top at zone-boundary point k = (0, 0, 0.5), so the holes' masses may differ from these.", "The gap of these bands, 0.66 eV, is well under HSE06's, 2.12, so their edges may be other states than the real ones, or have other shapes.", "The remaining notes are on the crystal's structure and ground state.", "The ground state's moments on protactinium are the spins alone, without the orbital moments that spin–orbit coupling brings. The real moments on protactinium, and their order, may be quite different, or they may vanish.", "The magnetic order is undecided, since the lowest states are too close to rank with confidence."], "on_the_method": {"known_error": "We have no test on magnets or on bands as narrow as its electrons' and holes', whose masses depend strongly on the functional, and whose real carriers often hop as small polarons."}}, "run_times": {"this_property": ["r²SCAN+rVV10 single point with band energies, 5 runs (11 atoms, 120 k-points, spin-polarised): from 25 s (bands at 55 k-points) to 89 s (bands at 320 k-points) on 16 vCPUs, summing to 4.7 min.", "BoltzTraP2, band interpolation and Boltzmann transport (11 atoms, 9 bands, 572 irreducible k-points): 6 s on 4 vCPUs (AMD EPYC).", "Together these used 75 vCPU-minutes."]}}